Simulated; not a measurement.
{"formula": "Ba2In3Ga4Al", "space_group": "P-4m2", "property": "electric field gradients and quadrupole couplings", "method": {"name": "r²SCAN", "program": "dft", "known_error": "In our tests on 74 crystals, 83 quadrupole couplings of various elements lay typically 10% from the measured ones, and within 25% four times in five, though small ones can be far off."}, "notes": ["The gradients are for atoms at rest. Vzz is the tensor's principal value of largest size. A coupling is the size of eQVzz/h, for the isotope's tabulated quadrupole moment Q (Stone, IAEA, INDC(NDS)-0833, 2021). A site's number counts its element's sites in the structure's order.", "Spin–orbit coupling is left out, which can move the gradients at and beside In. In our tests it moved some heavy elements' by next to nothing, and Bi's in Bi₂Se₃ by over half."], "structure": {"cell": {"a": 4.74, "c": 11.305}, "sites": [["Ba", "2g", 0, 0.5, 0.2506], ["In", "1a", 0, 0, 0], ["In", "2g", 0, 0.5, 0.6305], ["Ga", "1c", 0.5, 0.5, 0.5], ["Ga", "1d", 0, 0, 0.5], ["Ga", "2g", 0, 0.5, 0.8719], ["Al", "1b", 0.5, 0.5, 0]], "relaxed_in": "r²SCAN", "starting_structure": "a calculated one from the Alexandria database"}, "values": {"sites": {"Ba": {"Vzz_1e21_V_per_m2": 3.35, "asymmetry": 0.11, "isotope": "137Ba", "quadrupole_coupling_size_MHz": 19.1, "highest_NQR_line_MHz": 9.57}, "In1": {"Vzz_1e21_V_per_m2": -8.5, "asymmetry": 0.0, "isotope": "115In", "quadrupole_coupling_size_MHz": 159, "highest_NQR_line_MHz": 26.4}, "In2": {"Vzz_1e21_V_per_m2": -1.44, "asymmetry": 0.21, "isotope": "115In", "quadrupole_coupling_size_MHz": 26.9, "highest_NQR_line_MHz": 4.47}, "Ga1": {"Vzz_1e21_V_per_m2": -6.43, "asymmetry": 0.0, "isotope": "69Ga", "quadrupole_coupling_size_MHz": 26.6, "highest_NQR_line_MHz": 13.3}, "Ga2": {"Vzz_1e21_V_per_m2": -6.45, "asymmetry": 0.0, "isotope": "69Ga", "quadrupole_coupling_size_MHz": 26.7, "highest_NQR_line_MHz": 13.3}, "Ga3": {"Vzz_1e21_V_per_m2": 0.84, "asymmetry": 0.04, "isotope": "69Ga", "quadrupole_coupling_size_MHz": 3.47, "highest_NQR_line_MHz": 1.73}, "Al": {"Vzz_1e21_V_per_m2": -1.78, "asymmetry": 0.0, "Vzz_axis": "along c", "isotope": "27Al", "quadrupole_coupling_size_MHz": 6.3, "highest_NQR_line_MHz": 1.89}}}, "ground_state": {"method": "r²SCAN", "program": "dft", "energy_above_hull_meV_per_atom": 37, "magnetic_order": "none"}, "notes_on_the_results": {"notes": ["By Löwdin's projections, Al's p orbital along the axis of Vzz holds 0.70 electrons, and the two across it 0.58 each on average. These counts move charge from anions to cations, so they compare only between sites with like neighbours, and to about 0.03 electron. In our tests an imbalance of under 0.2 electron followed the gradient poorly.", "At Ba, In1, In2, Ga1, Ga2 and Ga3, a coarser mesh of k-points may change the gradient by up to a quarter, or by 0.04 × 10²¹ V/m² where it is small."]}, "run_times": {"this_property": ["r²SCAN single point with electric field gradients, 2 runs (10 atoms): 16 s (726 k-points) and 25 s (1,440 k-points) on 16 vCPUs (AMD EPYC).", "r²SCAN single point (10 atoms, 384 k-points): 38 s on 4 vCPUs (AMD EPYC).", "Together these used 13 vCPU-minutes."]}}